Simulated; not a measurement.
{"formula": "VCrRuAl", "space_group": "F-43m", "property": "magnetocrystalline anisotropy and orbital moments", "method": {"name": "r²SCAN with spin–orbit coupling, by second variation with a local stand-in for r²SCAN's exchange–correlation kernel in the spins' response", "program": "dft", "known_error": "We haven't tested its orbital moments against measurements."}, "notes": ["Orbital moments are means over a site's atoms, within atomic spheres, in second variation, and positive where parallel to the atom's spin.", "The finest k-mesh has 729 points, with 43 empty bands and a smearing of 0.1 eV.", "The remaining notes are on the crystal's structure and ground state.", "r²SCAN puts the magnetic metals Cr, Fe and Co too low in energy beside many of their compounds, so one that has been made can seem unstable, most of all where that element is among its competing phases.", "r²SCAN can give a metal moments that are too large, or that the real one lacks, and can choose the wrong order."], "values": {"anisotropy_constant_MJ_per_m3": null, "spin_magnetisation_T": 0.43, "orbital_moments_μB": {"spins along a": {"V": -0.012, "Cr": 0.007, "Ru": 0.014}}}, "structure": {"cell": {"a": 5.993}, "sites": [["V", "4a", 0, 0, 0], ["Cr", "4c", 0.25, 0.25, 0.25], ["Ru", "4d", 0.75, 0.75, 0.75], ["Al", "4b", 0.5, 0.5, 0.5]], "relaxed_in": "r²SCAN", "starting_structure": "a calculated one from the Open Quantum Materials Database"}, "ground_state": {"method": "r²SCAN", "program": "dft", "energy_above_hull_meV_per_atom": 34, "magnetic_order": "ferrimagnetic"}, "notes_on_the_results": {"notes": ["In the calculated order, spins are opposed in all of the Cr–V pairs at 2.59 Å. The real crystal's pattern can be another.", "Spin–orbit coupling is added to the collinear state by second variation. In r²SCAN the spin moments within atomic spheres are V −1.09, Cr 2.63, Ru 0.33 μB.", "The crystal and its order are cubic, so to second order in the coupling no direction is favoured. The fourth-order constant that is left isn't calculated. In a metal it is usually some hundredths of a MJ/m³, but can be much more where an atom has a large orbital moment."]}, "run_times": {"this_property": ["r²SCAN single point with force-theorem magnetic anisotropy (4 atoms, 9×9×9 k-mesh, spin-polarised): 40 s on 4 vCPUs (Intel Xeon)."]}}